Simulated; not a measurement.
{"formula": "Al7BN8", "space_group": "Cm", "property": "a dopant's or impurity's charge states, levels and formation energy", "of": {"defect": "Sr on Al's site", "site": ["Al", "4b", 0.3422, 0.2447, 0.1726]}, "series": ["Guests on Al's site in Al7BN8 (Cm)", "Sr on Al's site in different crystals"], "results": {"r²SCAN": {"method": {"name": "r²SCAN supercell at one k-point, searched from several starting structures in PBEsol, corrected for its size, and set against HSE06's band edges, with the energies of the states that are stable or nearly so from a larger supercell of 240 atoms", "program": "VASP 6.6.1 for the supercells and the alignment of the band edges, and our DFT code for the host's permittivities, gap in HSE06 and competing phases, with our own scripts for the search, the relaxations and the size correction", "known_error": "As it's run here, 23 levels of single acceptors were 0.20 eV from measured ones on average, or 48% of their mean depth, and mostly too deep. It gave no value for 1 more, which may be the harder ones. The tests of the method as it's run here weren't blind: the calculation, and our rules for which values count, were refined after results on those cases had been seen, though nothing was fitted to them. With earlier builds and no larger supercell, a blind test missed our pass mark on 15 acceptors, whose depths were 0.20 eV from measured ones on average (75% of the mean depth), and mostly too large. Localised holes have come out as much as 0.8 eV too deep, which for Zn in Ga₂O₃ was 108% of the measured depth. Formation energies were checked only for 8 interstitial 3d metals in Si, and were 0.43 eV (16%) from measured ones on average, and mostly too low.", "formation_energies": "They are VASP's, all lowered by 0.05 eV, which is our DFT code's difference from it on single points at a charge of −1, each with its own elements. That is because VASP's PAW files here are lighter."}, "values": {"host_band_gap_in_HSE06_eV": 5.08, "stable_charges": null, "transition_levels": [{"charges": "+2/+1", "above_valence_band_eV": null, "below_conduction_band_eV": null}, {"charges": "+1/0", "above_valence_band_eV": null, "below_conduction_band_eV": null}, {"charges": "0/-1", "rests_on": "the carrier's orbital in the distorted cell without it, which avoids self-interaction", "above_valence_band_eV": 1.83, "below_conduction_band_eV": 3.25, "kind": "hole localised at the defect"}], "formation_energy_with_fermi_level_at_valence_band_top_eV": {"+2": null, "+1": 2.88, "0": 4.12, "-1": 5.95}, "formation_energy_with_fermi_level_in_mid_gap_eV": 3.41, "growth_for_these_energies": {"favours_the_defect": "most", "chemical_potentials_from_elements_at_0_K_eV": {"Sr": -1.3, "Al": -2.23}, "in_equilibrium_with": ["the phases into which the crystal would decompose, in its place", "N₂ gas at 1000 K and 1 bar", "solid Sr₃B₂N₄ from OQMD", "solid BN from the Materials Project", "solid AlN from the Materials Project"]}, "unpaired_electrons": {"+2": 1, "+1": 0, "0": 1, "-1": 0}, "capture_of_a_carrier": {"charge_before": 0, "captures": "electron", "zero_phonon_line_eV": 3.25, "relaxation_energy_eV": 0.71, "huang_rhys_factor": 9.0, "classical_barrier_to_nonradiative_capture_eV": 2.26, "emission_peak_if_radiative_eV": 2.54, "emission_width_at_300_K_eV": 0.59}}, "bader_charges": {"method": "Bader's partition of r²SCAN's density in our DFT code, on VASP's structures and spins, in units of e. They are usually much smaller than formal charges.", "by_the_cell's_charge": {"+2": {"guest": 1.41, "atom_that_it_replaces": 2.5, "nearest_neighbours": [{"element": "N", "count": 5, "mean_charge": -1.95, "in_the_perfect_crystal": -2.45}]}, "+1": {"guest": 1.44, "atom_that_it_replaces": 2.5, "nearest_neighbours": [{"element": "N", "count": 4, "mean_charge": -2.17, "in_the_perfect_crystal": -2.45}]}, "−1": {"guest": 1.41, "atom_that_it_replaces": 2.5, "nearest_neighbours": [{"element": "N", "count": 4, "mean_charge": -2.39, "in_the_perfect_crystal": -2.45}]}}}, "second_code": {"method": "Our DFT code repeated the stable states in r²SCAN as single points on VASP's structures and spins, with its own PAW files and its own energies of the elements. It then searched each for a lower electronic state, with the spin free and the atoms held. The structures, the band edges, any change in a larger supercell and any hydrogen-like estimate are taken from the first calculation, so those aren't checked. For a localised carrier only the closed shell at its structure was repeated, since its energy is taken from that.", "levels_above_valence_band": {"(0/−1)": {"VASP_eV": 1.83, "dft_eV": 1.8, "difference_as_percent_of_the_gap": -0.5}}, "formation_energy_from_the_elements_in_mid_gap": {"VASP_eV": 4.38, "dft_eV": 4.33, "difference_as_percent": -1.1}, "search_by_charge": {"+2": "It found no state more than 0.05 eV lower.", "+1": "It found no state more than 0.05 eV lower.", "−1": "It found no state more than 0.05 eV lower."}}}, "HSE06": {"method": {"name": "HSE06 supercell at one k-point, with the atoms relaxed from where r²SCAN left them after a search in PBEsol, and corrected for its size, with r²SCAN's changes of energy in a larger supercell of 240 atoms", "program": "Our DFT code, after the semilocal runs in VASP 6.6.1, with our own scripts for the search, the relaxations and the size correction", "known_error": "As it's run here, 22 levels of single acceptors were 0.12 eV from measured ones on average, or 29% of their mean depth. It gave no value for 2 more, which may be the harder ones. The tests of the method as it's run here weren't blind: the calculation, and our rules for which values count, were refined after results on those cases had been seen, though nothing was fitted to them. It usually binds a localised hole less deeply than the study in r²SCAN does."}, "values": {"host_band_gap_eV": 5.04, "stable_charges": null, "transition_levels": [{"charges": "+3/+1", "above_valence_band_eV": null, "below_conduction_band_eV": null}, {"charges": "+1/-1", "above_valence_band_eV": 1.52, "below_conduction_band_eV": 3.53}]}}, "DD-RSH-CAM": {"method": {"name": "DD-RSH-CAM supercell at one k-point, with the atoms relaxed from where r²SCAN left them after a search in PBEsol, and corrected for its size, with r²SCAN's changes of energy in a larger supercell of 240 atoms", "program": "Our DFT code, after the semilocal runs in VASP 6.6.1, with our own scripts for the search, the relaxations and the size correction", "known_error": "As it's run here, 20 levels of single acceptors were 0.53 eV from measured ones on average, or 122% of their mean depth, and mostly too deep. We count that as a miss. It gave no value for 4 more, which may be the harder ones. The tests of the method as it's run here weren't blind: the calculation, and our rules for which values count, were refined after results on those cases had been seen, though nothing was fitted to them. Localised holes have come out over 1 eV too deep, which for Li in MgO is over 150% of the measured depth."}, "values": {"host_band_gap_eV": 5.89, "stable_charges": null, "transition_levels": [{"charges": "+3/+1", "above_valence_band_eV": null, "below_conduction_band_eV": null}, {"charges": "+1/-1", "above_valence_band_eV": 2.15, "below_conduction_band_eV": 3.75}]}}}, "formation_energy_from_the_elements_in_mid_gap": {"about": "The guest comes from its element at 0 K, and any atom that it replaces returns to its own, so no compound limits their chemical potentials. The Fermi level is in the middle of HSE06's gap, and each method has its own lowest charge there. The elements have r²SCAN's structures and magnetic orders in each method, but for weak moments and moves worth under 0.05 eV, and any change that r²SCAN found in a larger supercell is added in each. Unless it's noted otherwise, the r²SCAN and rev-vdW-DF2 values are VASP's, shifted by our DFT code's difference from it on single points in r²SCAN. The HSE06 value comes from the same code and supercells as its levels, with no dispersion forces. The rev-vdW-DF2 value comes from single points in VASP on r²SCAN's structures and spins, at each charge within 0.5 eV of the lowest in r²SCAN. HSE06's and rev-vdW-DF2's formation energies haven't been checked against measurements.", "r²SCAN": {"program": "VASP, shifted towards our DFT code", "charge": -1, "energy_eV": 4.33}, "HSE06": {"program": "our DFT code", "charge": -1, "energy_eV": 4.29, "by_charge_with_fermi_level_at_valence_band_top_eV": {"+1": 3.79, "−1": 6.82}}, "rev-vdW-DF2": {"program": "VASP, shifted towards our DFT code", "charge": -1, "energy_eV": 4.26}, "agreement": {"on_the_sign": "they agree", "spread_eV": 0.07, "spread_as_percent_of_the_mean_size": 2}}, "explaining_quantities": {"about": "These are for the first supercell, and the charges that came out stable, except those whose energy is only an estimate. Each functional relaxes from the last one's structure, and stops once it's predicted to gain under 8 meV more (16 in r²SCAN, after its first step), so distances may be a few hundredths of an Å off its own minimum, or still the last one's. One k-point can split bonds that should be equal, by as much as 6% for a soft centre in a narrow gap, and so a splitting of that size doesn't show a real distortion. A guest's move off its site may be false too. Orbitals are Kohn–Sham ones at the supercell's one k-point, which misses the band edges, and count from that functional's own valence-band top with no correction for the cell's charge, so they aren't transition levels. The nearest atoms needn't all be bonded.", "host_band_edges_on_r²SCAN's_structure_with_the_mean_potentials_aligned": {"r²SCAN": {"valence_band_top_eV": 0.0, "conduction_band_bottom_eV": 4.35}, "HSE06": {"valence_band_top_eV": -0.65, "conduction_band_bottom_eV": 4.43}}, "host_static_permittivity_in_r²SCAN_principal_values": [8.9, 9.5, 9.6], "r²SCAN": {"moments_and_shares": "within VASP's atomic spheres", "nearest_atoms_of_the_replaced_atom_Å": {"N": [1.85, 1.88, 1.93, 1.93]}, "by_charge": {"+2": {"is_settled": false, "nearest_atoms_Å": {"N": [2.23, 2.25, 2.36, 2.52, 2.72], "Al": [2.73, 2.73], "B": [2.75]}, "guest_off_its_site_Å": 0.85, "largest_move_of_a_host_atom_Å": 1.46, "the_cell's_moment_μB": 1, "moment_on_the_guest_μB": 0.07, "highest_filled_orbital": {"eV": 0.67, "percent_on_the_guest": 9}, "lowest_empty_orbital": {"eV": 2.13, "percent_on_the_guest": 14}}, "+1": {"is_settled": false, "nearest_atoms_Å": {"N": [2.27, 2.36, 2.41, 2.41, 2.8], "B": [2.81]}, "guest_off_its_site_Å": 0.45, "largest_move_of_a_host_atom_Å": 0.9, "the_cell's_moment_μB": 0, "highest_filled_orbital": {"eV": 0.52, "percent_on_the_guest": 3}, "lowest_empty_orbital": {"eV": 3.88, "percent_on_the_guest": 11}}, "0": {"is_settled": false, "nearest_atoms_Å": {"N": [2.26, 2.32, 2.34, 2.38]}, "guest_off_its_site_Å": 0.26, "largest_move_of_a_host_atom_Å": 0.58, "percent_of_the_trapped_carrier_on_the_guest": 16}, "-1": {"is_settled": false, "nearest_atoms_Å": {"N": [2.28, 2.33, 2.36, 2.37]}, "guest_off_its_site_Å": 0.16, "largest_move_of_a_host_atom_Å": 0.56, "the_cell's_moment_μB": 0, "highest_filled_orbital": {"eV": 0.65, "percent_on_the_guest": 13}, "lowest_empty_orbital": {"eV": 4.85, "percent_on_the_guest": 10}}}}, "HSE06": {"moments_and_shares": "Hirshfeld's and Voronoi's, in our DFT code", "nearest_atoms_of_the_replaced_atom_Å": {"N": [1.85, 1.88, 1.93, 1.93]}, "by_charge": {"+3": {"is_settled": false, "nearest_atoms_Å": {"N": [2.24, 2.26, 2.37, 2.63, 2.7, 2.7], "B": [2.66], "Al": [2.72, 2.72]}, "guest_off_its_site_Å": 0.97, "largest_move_of_a_host_atom_Å": 1.5, "the_cell's_moment_μB": 0, "highest_filled_orbital": {"eV": 0.12, "percent_on_the_guest": 5}, "lowest_empty_orbital": {"eV": 2.38, "percent_on_the_guest": 5}}, "+1": {"is_settled": false, "nearest_atoms_Å": {"N": [2.27, 2.37, 2.39, 2.41, 2.78], "B": [2.82]}, "guest_off_its_site_Å": 0.45, "largest_move_of_a_host_atom_Å": 0.91, "the_cell's_moment_μB": 0, "highest_filled_orbital": {"eV": 0.49, "percent_on_the_guest": 1}, "lowest_empty_orbital": {"eV": 4.83, "percent_on_the_guest": 5}}, "-1": {"is_settled": false, "nearest_atoms_Å": {"N": [2.27, 2.33, 2.35, 2.36]}, "guest_off_its_site_Å": 0.16, "largest_move_of_a_host_atom_Å": 0.57, "the_cell's_moment_μB": 0, "highest_filled_orbital": {"eV": 0.58, "percent_on_the_guest": 6}, "lowest_empty_orbital": {"eV": 5.55, "percent_on_the_guest": 5}}}}, "DD-RSH-CAM": {"moments_and_shares": "Hirshfeld's and Voronoi's, in our DFT code", "nearest_atoms_of_the_replaced_atom_Å": {"N": [1.85, 1.88, 1.93, 1.93]}, "by_charge": {"+3": {"is_settled": false, "nearest_atoms_Å": {"N": [2.24, 2.26, 2.37, 2.62, 2.69, 2.71], "B": [2.65], "Al": [2.71, 2.72]}, "guest_off_its_site_Å": 0.97, "largest_move_of_a_host_atom_Å": 1.5, "the_cell's_moment_μB": 0, "highest_filled_orbital": {"eV": 0.1, "percent_on_the_guest": 5}, "lowest_empty_orbital": {"eV": 3.52, "percent_on_the_guest": 6}}, "+1": {"is_settled": false, "nearest_atoms_Å": {"N": [2.28, 2.36, 2.41, 2.41], "B": [2.82]}, "guest_off_its_site_Å": 0.45, "largest_move_of_a_host_atom_Å": 0.93, "the_cell's_moment_μB": 0, "highest_filled_orbital": {"eV": 0.55, "percent_on_the_guest": 1}, "lowest_empty_orbital": {"eV": 5.91, "percent_on_the_guest": 5}}, "-1": {"is_settled": false, "nearest_atoms_Å": {"N": [2.26, 2.33, 2.35, 2.36]}, "guest_off_its_site_Å": 0.15, "largest_move_of_a_host_atom_Å": 0.57, "the_cell's_moment_μB": 0, "highest_filled_orbital": {"eV": 0.57, "percent_on_the_guest": 5}, "lowest_empty_orbital": {"eV": 6.48, "percent_on_the_guest": 5}}}}}, "structure": {"host": {"relaxed_in": "r²SCAN", "relaxed_by": "our DFT code", "cell": {"a": 9.766, "b": 6.092, "c": 7.183, "beta": 132.7}, "sites": [["Al", "2a", 0, 0, 0], ["Al", "2a", 0.0951, 0, 0.6771], ["Al", "2a", 0.5158, 0, 0.004], ["Al", "4b", 0.2637, 0.2519, 0.5113], ["Al", "4b", 0.3422, 0.2447, 0.1726], ["B", "2a", 0.5887, 0, 0.6741], ["N", "2a", 0.3234, 0, 0.0039], ["N", "2a", 0.4203, 0, 0.671], ["N", "2a", 0.7938, 0, 0.9766], ["N", "2a", 0.9055, 0, 0.6749], ["N", "4b", 0.0727, 0.2707, 0.5221], ["N", "4b", 0.1504, 0.2458, 0.1743]], "starting_structure": "an ordered model of a disordered alloy, made by putting other elements into a structure from the Materials Project or the Crystallography Open Database and relaxing it with the learned potential PET-OMat"}, "defect_in_r²SCAN": {"supercell_vectors_Å": [[9.766, 0.0, 0.005], [4.883, -9.137, 0.003], [-0.018, 0.0, -10.558]], "the_16_nearest_atoms_from_the_guest_by_charge_Å": {"+2, not settled": [["N", 1.03, -1.96, -0.29], ["N", 1.33, 1.47, 1.05], ["N", -2.22, -0.24, 0.77], ["N", 1.17, 0.62, 2.15], ["N", -1.44, 1.29, -1.91], ["Al", 0.24, -1.92, -1.92], ["Al", -2.35, 1.39, -0.12], ["B", 0.01, 1.31, -2.42], ["N", 0.69, -0.06, -2.71], ["N", -1.6, -1.75, -1.84], ["Al", -2.39, -1.81, -0.16], ["Al", 0.25, 3.04, 1.04], ["Al", 2.98, 1.32, 0.06], ["Al", 0.24, -3.22, 0.75], ["N", -1.6, 2.81, 0.78], ["Al", 2.84, -1.77, -0.11]], "+1, not settled": [["N", 0.53, -1.72, -1.39], ["N", 0.3, -0.36, 2.32], ["N", -2.38, 0.0, -0.37], ["N", 0.28, 1.82, -1.55], ["N", 2.77, 0.08, -0.39], ["B", -0.43, -1.68, 2.22], ["Al", -0.28, 1.53, 2.49], ["Al", 2.16, 1.59, -1.36], ["Al", 2.35, -1.53, -1.31], ["Al", -0.24, -3.05, -0.45], ["Al", -2.83, -0.02, 1.38], ["Al", -0.26, 3.16, -0.36], ["N", 0.27, -2.89, 1.43], ["Al", -2.64, 1.56, -1.25], ["N", -1.99, -1.57, 2.23], ["Al", -2.73, -1.51, -1.31]], "0, not settled": [["N", 0.86, -1.69, -1.23], ["N", 0.63, 0.21, 2.22], ["N", -2.33, 0.25, -0.02], ["N", 0.51, 1.99, -1.2], ["N", 2.9, 0.28, -0.03], ["Al", 0.01, -2.96, -0.14], ["B", -0.13, -0.82, 2.95], ["Al", -2.63, -1.26, -0.99], ["Al", -0.02, -1.31, -2.81], ["Al", 2.5, 0.26, 1.82], ["Al", -2.57, 0.34, 1.78], ["Al", 2.37, 1.83, -0.99], ["Al", 2.72, -1.32, -0.99], ["Al", -2.48, 1.81, -0.94], ["B", -0.06, 1.92, -2.63], ["N", -1.85, -2.71, -0.07]], "-1, not settled": [["N", 0.86, -1.73, -1.21], ["N", 0.69, 0.08, 2.23], ["N", -2.35, 0.13, -0.06], ["N", 0.57, 1.92, -1.27], ["N", 2.96, 0.16, -0.06], ["Al", 0.08, -3.02, -0.22], ["B", -0.1, -0.95, 2.92], ["Al", -2.55, 0.21, 1.74], ["Al", 2.54, 0.13, 1.78], ["Al", -2.58, -1.39, -1.03], ["Al", 0.04, -1.45, -2.77], ["Al", 2.42, 1.7, -1.03], ["Al", -2.47, 1.7, -0.99], ["Al", 2.64, -1.44, -1.02], ["Al", 0.02, 1.76, 2.68], ["B", -0.02, 1.79, -2.68]]}}}, "notes": {"on all the methods": ["Charges from +3 to −1 were calculated, in a supercell of 96 atoms whose images lie 9.8 Å apart. There, at one mean-value k-point, away from Γ, VASP relaxed 176 defect structures with PBEsol, and then, with r²SCAN, the best at each charge that the defect held. A relaxation stops, often at its first step in the second functional, once it is predicted to gain under 4 meV more in the first or 8 meV in the second (16 after its first step), and that gain is counted. One that runs out of steps may have up to 50 meV left. The size correction (after Kumagai and Oba) uses a static permittivity of 8.9 to 9.6 by axis. Of the structures in PBEsol, 60 began from random distortions on the reported site, at charges of +3, +2, +1, 0 and −1. Where PBEsol left other forms near the best there, the lowest few were relaxed in r²SCAN too. Last, four in PBEsol began from the best structure of a nearby charge. That stage, with its finds carried to nearby charges, lowered the first supercell's own state by 0.32 eV at −1. Since the first supercell's size can decide between close structures, one more of them, at a charge of +2, was relaxed in r²SCAN in a larger one too. Each of three sites of Al had its own search through the charges. The numbers here are for the site Al5, on which the defect costs least in r²SCAN, to within 0.05 eV, at a charge of 0. Of the five sites that Al has, only three were calculated.", "The levels on the other sites are only for information, and are from r²SCAN's energies in the first supercell, counted from HSE06's valence-band top. On Al4 it costs 0.46 eV more in mid-gap, and has (0/−1) at 1.72 eV. On Al3 it costs 1.00 eV more in mid-gap, and has (0/−1) at 1.87 eV.", "At a charge of +1 the larger supercell changed the energy by far more than is usual, so the two cells may have relaxed to different structures, and the energies and levels there are less sure.", "Only the nearest neighbours are listed, so longer bonds may be left out.", "An element's sites are numbered in the order in which the structure lists them.", "Every value leaves out spin–orbit coupling, which in r²SCAN hardly changes the host's gap.", "The host was relaxed with its symmetry kept. On a coarser k-mesh that both codes took, VASP's gap with the supercell's PAW files differs from our DFT code's in HSE06 by −0.005 eV (−0.1%), and in DD-RSH-CAM by −0.019 eV (−0.3%).", "DD-RSH-CAM's share of exact exchange comes from the electronic permittivity in r²SCAN, and wasn't made self-consistent. Fitted to the screening in the random-phase approximation on r²SCAN's bands, its inverse range is 1.45 Å⁻¹.", "The search can still miss a lower structure. In 91 settled defects of a random sample, twelve further random starting structures at each charge that they held lowered the least energy at some Fermi level by over 0.1 eV in 11, in r²SCAN's first supercell. The median of those falls was 0.4 eV (17% of the gap), and the largest 1.9 eV. Counting unstable charges too, 27 of 424 states fell by over 0.1 eV. This record's values include no such further random structures.", "At a charge of −1, the stage with random starts replaced the search's earlier state, for a gain of under 0.5 eV. That earlier state didn't go on to any larger supercell or hybrid, where it could be the lower. ", "To scale any error here, 0.1 eV is 2% of this crystal's gap in HSE06. The tests and other runs of ours that the methods' notes cite mostly used earlier builds of the programs."], "on r²SCAN": ["Aligned by the mean electrostatic potential, HSE06's valence-band top lies 0.65 eV below r²SCAN's, and its conduction-band bottom 0.08 eV above r²SCAN's, whose gap is 4.35 eV with the supercell's settings. Unless it is said below, a deep level stays put while those edges move, so its depth changes by that edge's shift.", "With r²SCAN, VASP also relaxed the states that are stable or nearly so in a larger supercell, of 240 atoms whose images lie 14.4 Å apart, and corrected them likewise. That changed their energies by +0.13 eV at +2, −0.70 eV at +1, −0.14 eV at 0, −0.27 eV at 0 with the hole trapped and −0.15 eV at −1. The results include those changes, while the structures are the first cell's. Any other charge takes the change of the nearest one that was repeated without a trapped carrier. Counting from the valence-band top, the first cell alone gave (+2/0) unsettled at 0.86 eV; (0/−1) at 1.71 eV. Not all of that is settled. A still larger cell might move (+2/+1), (0/−1) and the formation energy by up to as much again, either way.", "The level (+1/0) isn't settled, since if the localised hole comes out too deep, it comes out too near the valence band. The crossing (+1/−1) doesn't depend on that, and lies 1.54 eV above the valence-band top. At the level (0/−1) the hole is localised on a single N (one with 3 Al and 1 Sr neighbours). Its energy is taken from the orbital that it empties, in the distorted cell with that orbital filled, since r²SCAN would spread it out, and moves with the valence-band top from r²SCAN to HSE06.", "At a charge of −1, it has 4 N at 2.28 to 2.37 Å, where Al had 4 N at 1.85 to 1.93 Å. At a charge of +1, it has 4 N at 2.27 to 2.41 Å, where Al had 4 N at 1.85 to 1.93 Å, and lies 0.4 Å off the site, and one Al atom has moved 0.9 Å away from the defect's site, and two N have formed a bond of 1.60 Å. At a charge of +2, with one unpaired electron and 74% of the atoms' spin on two N, it has 5 N at 2.23 to 2.72 Å, where Al had 4 N at 1.85 to 1.93 Å, and lies 0.8 Å off the site, and 2 N atoms have moved 1.1 to 1.5 Å off their sites, and two N have formed a bond of 1.40 Å. At a charge of 0 the defect has the localised hole. 58% of its orbital is on one N, with 16% on one Sr and 6% on another N nearby. The first N's 3 bonds to Al, of 1.78 to 1.81 Å, lengthen by between 0.06 and 0.10 Å, and its bond to Sr, of 2.28 Å, shortens by 0.02 Å.", "These energies put the crystal 135 meV per atom above its competing phases of other formulas, so it is taken as level with them, which narrows the chemical potentials' range or fixes them.", "At a charge of 0 the defect can capture an electron from the conduction-band bottom, which frees 3.25 eV. The atoms then move, by 1.7 amu^½ Å in mass-weighted distance, and give 0.71 eV to phonons, so the emission peaks at 2.54 eV. That relaxation includes its change of −0.01 eV from the first supercell to the larger one in r²SCAN, since that cell changed the two charges' energies unequally. Of the first supercell's 0.72 eV, 0.23 eV is the correction for the cell's size, mostly for the ions' polarisation beyond it. The motion and its forces are only those within the cell. By the forces that set off that motion, the phonons' mean energy is 79 meV, and so the Huang–Rhys factor is 9.0. That makes the band 0.56 eV wide at half its height in the cold, and 0.59 eV at 300 K. The two states' parabolas cross 2.3 eV up, which is the classical barrier to capture without light. Any error in HSE06's gap passes into these energies. Stiff modes rule the phonons' mean energy, so the Huang–Rhys factor is a lower bound. The electron is taken from its band's edge, though by this method it first traps itself in this crystal, by perhaps 0.32 eV, which would lower the zero-phonon line by as much. In our tests of an earlier version of this method in GaN, emission peaks were 0.15 to 0.9 eV too low, or 4 to 26% of its gap.", "These further numbers aren't settled. A state at a charge of +3 isn't counted, since this method can't put a further, loosely held hole on the same footing as the trapped first one. If it is counted, then by r²SCAN's own states, at +3, +2, +1, 0 and −1, without the trapped one, (+3/+1) lies 0.38 eV above the valence-band top.", "At a charge of +2 a lower form was found that couldn't be counted, so its energy and levels aren't settled.", "These numbers aren't settled, and are only for information. The charges that came out stable are +2, +1, 0 and −1. Counted from the valence-band top, the runs put the level (+2/+1) at 0.08 eV and the level (+1/0) at 1.25 eV.", "N₂ is taken as no richer than at 1000 K and 1 bar, and all else is at 0 K. No growth is in equilibrium with so unstable a crystal. ", "The supercell's shape and volume were held, and the strain around this Sr reaches its images, so the formation energies may be too high or too low.", "The charge 0 is stable by only 0.29 eV, which is within this method's error, so it may not be stable at all. HSE06 often makes so wide a gap too narrow, by a few tenths of an eV or, in the widest, by over 2 eV, so levels may lie further from one edge or both than is given, and one just inside the true gap may be missed. The edges' error also passes into the formation energies of charged states, and of those with a shallow or localised carrier.", "The chemical potentials rest on energies at 0 K in r²SCAN, by our DFT code, of the elements, the host and any competing phases, each relaxed within its symmetry and searched for lower magnetic states in small cells. Those phases were picked from lists of known and predicted crystals by earlier calculations and learned potentials' estimates, so one may have been missed. Unmeasured cells that seem to be only the host with a little of the guest weren't counted.", "The potentials depend on a compound of which our lists have no measured structure. If it isn't really so stable, the defect would usually cost less.", "This Sr has no valence electron left to give once the defect's charge is −1, so at +1 the further holes are on the host's atoms."], "on HSE06": ["Our DFT code then relaxed the perfect cell and six of the defect's structures in HSE06, on the same lattice. The perfect cell's atoms moved by up to 0.01 Å, which gained 0.01 eV, and the defect's structures were given the same moves beforehand. The valence-band top and the gap of 5.04 eV are HSE06's by our DFT code for the crystal's own cell, whose atoms were relaxed likewise, but on a k-mesh and with its symmetry kept. That narrowed the gap by 0.04 eV.", "The study in r²SCAN has these doubts. At a charge of +2 a lower form was found that couldn't be counted, so its energy and levels aren't settled. The hybrid started only from its structures, so a level beside a charge of +2 isn't settled here either.", "At each structure's end our DFT code searched for a lower electronic state, with the net spin free. The atoms were held in that search, so it can miss a state that is lower only once they have moved. For the states that count it found none more than 0.03 eV lower.", "With r²SCAN, VASP also relaxed the states that are stable or nearly so in a larger supercell, of 240 atoms whose images lie 14.4 Å apart, and corrected them likewise. That changed their energies by +0.13 eV at +2, −0.70 eV at +1, −0.27 eV at 0 and −0.15 eV at −1. HSE06 wasn't run in that cell, and its energies at those charges are given the same changes. A still larger cell might move a level by up to as much again, either way. Any other charge takes the change of the nearest one that was repeated without a trapped carrier. Where its own hole is spread and not trapped, that state takes the change of the one without it.", "As the Fermi level rises through the gap, the defect's charge seems to go from +3 to +1, then −1. (+3/+1) isn't settled, and came out 0.33 eV above the valence-band top and 4.71 eV below the conduction-band bottom. It takes more than one electron at once (negative U), and there the charge +2 lies 0.25 eV higher. (+1/−1) lies 1.52 eV above the valence-band top and 3.53 eV below the conduction-band bottom. It takes more than one electron at once, but there the charge 0 lies 0.09 eV higher, so near that a negative U isn't shown.", "Counting from the valence-band top, the study from r²SCAN's energies, in HSE06's gap of 5.08 eV on r²SCAN's structure, has (+2/+1) at 0.08 eV; (+1/0) unsettled at 1.24 eV; (0/−1) at 1.83 eV. That study's energy at a charge of 0 isn't plain r²SCAN's, whose self-interaction tends to spread a carrier. The trapped hole's energy is taken from its orbital, as calculated in the same structure without that carrier. Not all of that study's levels are settled.", "At a charge of −1, it has 4 N at 2.27 to 2.36 Å, where Al had 4 N at 1.85 to 1.93 Å. At a charge of +1, it has 4 N at 2.27 to 2.41 Å, where Al had 4 N at 1.85 to 1.93 Å, and lies 0.4 Å off the site, and one Al atom has moved 0.9 Å away from the defect's site, and two N have formed a bond of 1.58 Å. At a charge of +3, it has 6 N at 2.24 to 2.70 Å, 1 B at 2.66 Å and 2 Al at 2.72 Å, where Al had 4 N at 1.85 to 1.93 Å, and lies 1.0 Å off the site, and 2 N atoms have moved 1.3 to 1.5 Å off their sites, and two N have formed a bond of 1.27 Å.", "The defect's own relaxation in HSE06 gained 0.05 eV at +3, 0.02 eV at +2, 0.01 eV at +1, 0.01 eV at 0 and 0.02 eV at −1. With self-interaction taken out, the study in r²SCAN traps a hole 1.83 eV from the valence-band top, at a charge of 0. Methods can differ by half an eV or more on such a carrier, even on one structure.", "The following capture's numbers are only for information, and aren't settled, since one of its two states isn't counted as stable. At a charge of 0 the defect can capture an electron from the conduction-band bottom, which frees 3.62 eV. Of that relaxation, 0.22 eV is the correction for the cell's size, mostly for the ions' polarisation beyond it. The motion and its forces are only those within the cell. By the forces that set off that motion, the phonons' mean energy is 80 meV, and so the Huang–Rhys factor is 10. That makes the band 0.60 eV wide at half its height in the cold, and 0.63 eV at 300 K. The two states' parabolas cross 2.4 eV up, which is the classical barrier to capture without light. Any error in HSE06's gap passes into these energies. This capture is at the level (0/−1), 1.42 eV above the valence-band top and 3.62 eV below the conduction-band bottom. That isn't among the levels above, since the state at a charge of 0 misses being stable by 0.09 eV where it comes nearest. In that state, with one unpaired electron and 63% of the atoms' spin on one N, it has 4 N at 2.29 to 2.37 Å, where Al had 4 N at 1.85 to 1.93 Å.", "HSE06 often makes so wide a gap too narrow, by a few tenths of an eV or, in the widest, by over 2 eV, so levels may lie further from one edge or both than is given, and one just inside the true gap may be missed.", "This Sr has no valence electron left to give once the defect's charge is −1, so at +1 and +3 the further holes are on the host's atoms."], "on DD-RSH-CAM": ["Our DFT code then relaxed the perfect cell and six of the defect's structures in DD-RSH-CAM, on the same lattice. The perfect cell's atoms hardly moved. The valence-band top and the gap of 5.89 eV are DD-RSH-CAM's by our DFT code for the crystal's own cell, whose atoms were relaxed likewise, but on a k-mesh and with its symmetry kept. That hardly changed the gap. DD-RSH-CAM's share of exact exchange falls from 100% at short range to 23% at long range, which is the inverse of the crystal's electronic permittivity, and is half way between at 0.3 Å.", "The study in r²SCAN has these doubts. At a charge of +2 a lower form was found that couldn't be counted, so its energy and levels aren't settled. The hybrid started only from its structures, so a level beside a charge of +2 isn't settled here either.", "At each structure's end our DFT code searched for a lower electronic state, with the net spin free. The atoms were held in that search, so it can miss a state that is lower only once they have moved. For the states that count it found none more than 0.03 eV lower.", "With r²SCAN, VASP also relaxed the states that are stable or nearly so in a larger supercell, of 240 atoms whose images lie 14.4 Å apart, and corrected them likewise. That changed their energies by +0.13 eV at +2, −0.70 eV at +1, −0.27 eV at 0 and −0.15 eV at −1. DD-RSH-CAM wasn't run in that cell, and its energies at those charges are given the same changes. A still larger cell might move a level by up to as much again, either way. Any other charge takes the change of the nearest one that was repeated without a trapped carrier. Where its own hole is spread and not trapped, that state takes the change of the one without it.", "As the Fermi level rises through the gap, the defect's charge seems to go from +3 to +1, then −1. (+3/+1) isn't settled, and came out 0.85 eV above the valence-band top and 5.05 eV below the conduction-band bottom. It takes more than one electron at once (negative U), and there the charge +2 lies 0.26 eV higher. (+1/−1) lies 2.15 eV above the valence-band top and 3.75 eV below the conduction-band bottom. It takes more than one electron at once, but there the charge 0 lies 0.09 eV higher, so near that a negative U isn't shown.", "Counting from the valence-band top, the study from r²SCAN's energies, in HSE06's gap of 5.1 eV, has (+2/+1) at 0.08 eV; (+1/0) unsettled at 1.24 eV; (0/−1) at 1.83 eV. That puts (+2/+1) 5.00 eV and (0/−1) 3.25 eV below HSE06's conduction-band bottom. That study's energy at a charge of 0 isn't plain r²SCAN's, whose self-interaction tends to spread a carrier. The trapped hole's energy is taken from its orbital, as calculated in the same structure without that carrier. Not all of that study's levels are settled.", "At a charge of −1, it has 4 N at 2.26 to 2.36 Å, where Al had 4 N at 1.85 to 1.93 Å. At a charge of +1, it has 4 N at 2.28 to 2.41 Å, where Al had 4 N at 1.85 to 1.93 Å, and lies 0.5 Å off the site, and one Al atom has moved 0.9 Å away from the defect's site, and two N have formed a bond of 1.55 Å. At a charge of +3, it has 6 N at 2.24 to 2.71 Å, 1 B at 2.65 Å and 2 Al at 2.72 Å, where Al had 4 N at 1.85 to 1.93 Å, and lies 1.0 Å off the site, and 2 N atoms have moved 1.3 to 1.5 Å off their sites, and two N have formed a bond of 1.25 Å.", "The defect's own relaxation in DD-RSH-CAM gained 0.09 eV at +3, 0.03 eV at +2, 0.05 eV at +1, 0.03 eV at 0 and 0.03 eV at −1. With self-interaction taken out, the study in r²SCAN traps a hole 1.83 eV from the valence-band top, at a charge of 0. Methods can differ by half an eV or more on such a carrier, even on one structure.", "The following capture's numbers are only for information, and aren't settled, since one of its two states isn't counted as stable. At a charge of 0 the defect can capture an electron from the conduction-band bottom, which frees 3.83 eV. The atoms then move, by 1.8 amu^½ Å in mass-weighted distance, and give 0.89 eV to phonons, so the emission peaks at 2.94 eV. Of that relaxation, 0.22 eV is the correction for the cell's size, mostly for the ions' polarisation beyond it. The motion and its forces are only those within the cell. By the forces that set off that motion, the phonons' mean energy is 78 meV, and so the Huang–Rhys factor is 11. That makes the band 0.62 eV wide at half its height in the cold, and 0.65 eV at 300 K. The two states' parabolas cross 2.4 eV up, which is the classical barrier to capture without light. Any error in DD-RSH-CAM's gap passes into these energies. This capture is at the level (0/−1), 2.06 eV above the valence-band top and 3.83 eV below the conduction-band bottom. That isn't among the levels above, since the state at a charge of 0 misses being stable by 0.09 eV where it comes nearest. In that state, with one unpaired electron and 67% of the atoms' spin on one N, it has 4 N at 2.26 to 2.38 Å, where Al had 4 N at 1.85 to 1.93 Å.", "This Sr has no valence electron left to give once the defect's charge is −1, so at +1 and +3 the further holes are on the host's atoms."]}, "run_times": ["HSE06 single point, with a search for lower states, in our DFT code, 2 runs (96 atoms): 137 to 156 s each on 8 vCPUs (AMD EPYC, Intel Xeon).", "HSE06 relaxation, with a search for lower states, in our DFT code, 7 runs (96 atoms): 151 to 576 s each on 8 vCPUs (AMD EPYC, Intel Xeon).", "HSE06 band edges of the host in our DFT code (16 atoms): 18 s on 16 vCPUs (AMD EPYC).", "HSE06 relaxation of the host's own cell in our DFT code (16 atoms): 50 s on 8 vCPUs (AMD EPYC).", "HSE06 band edges of the host in our DFT code (16 atoms): 128 s on 8 vCPUs (Intel Xeon).", "DD-RSH-CAM single point, with a search for lower states, in our DFT code, 2 runs (96 atoms): 102 to 243 s each on 8 vCPUs (AMD EPYC).", "DD-RSH-CAM relaxation, with a search for lower states, in our DFT code, 7 runs (96 atoms): 151 to 1,969 s each on 8 vCPUs (AMD EPYC, Intel Xeon).", "DD-RSH-CAM band edges of the host in our DFT code (16 atoms): 27 s on 16 vCPUs (AMD EPYC).", "DD-RSH-CAM relaxation of the host's own cell in our DFT code (16 atoms): 93 s on 8 vCPUs (AMD EPYC).", "DD-RSH-CAM band edges of the host in our DFT code (16 atoms): 83 s on 8 vCPUs (AMD EPYC).", "HSE06 single point of a reference in our DFT code, 2 runs (1 atoms): 12 to 29 s each on 8 vCPUs (AMD EPYC).", "r²SCAN single point, with a search for lower states, in our DFT code, 5 runs (96 atoms): 30 to 96 s each on 8 vCPUs (AMD EPYC, Intel Xeon).", "r²SCAN single point of a reference in our DFT code, 2 runs (1 atoms): 3 to 7 s each on 8 vCPUs (AMD EPYC).", "G₀W₀ of the host in our DFT code (16 atoms): 20 s on 16 vCPUs (AMD EPYC).", "G₀W₀ of a doped supercell in our DFT code (96 atoms): 54 s on 16 vCPUs (Intel Xeon)."]}